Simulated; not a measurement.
{"formula": "Ta6W5Rh", "space_group": "Immm", "property": "orbital make-up of the electronic states", "method": {"name": "r²SCAN, with Löwdin's projections of the states", "program": "our DFT code", "known_error": "In our tests on 61 crystals, our DFT code and VASP agreed within 0.05 eV on a centre and 1 point on a share nine times in ten, but another choice of orbitals often changes a share by 10 to 60% of itself, and typically moves a centre by 0.1 eV, or by 0.3 for an early metal's d and 0.7 for a metal's p."}, "notes": ["Our DFT code projects the states on free atoms' orbitals, made orthogonal by Löwdin's method, and our own script averages over energy, so counts and shares are approximate.", "A shell's centre is the mean energy of the middle 80% of its filled states, over all its element's atoms, and its marks are the means around their 10% and 90% points. Its count includes its share of the bonds, so a formally empty shell has one too.", "Energies are from the Fermi level, and states are counted down to −12 eV, or −17 for Ta 5d and W 5d. A shell may have gaps between its marks, so its centre is a mean and needn't be a level. Weight in a distant band can pull a mark far out, and the centre too.", "Densities of states are of both spins, and are converged to about 5%, except beside narrow peaks and in dips. Those at the Fermi level are averaged over about 0.1 eV, so beside a steep edge they take in its tail.", "The rest of the states lies in shells that aren't named, such as most elements' outer s, or in no orbital, as between the atoms. Most metals' empty p shells aren't projected on, so their neighbours' counts and shares take in part of that weight.", "These states are calculated without spin–orbit coupling, which would split Ta 5d and W 5d."], "structure": {"cell": {"a": 4.557, "b": 6.426, "c": 13.64}, "sites": [["Ta", "4g", 0, 0.2481, 0], ["Ta", "8l", 0, 0.2511, 0.3329], ["W", "2b", 0, 0.5, 0.5], ["W", "4i", 0, 0, 0.1664], ["W", "4j", 0.5, 0, 0.3342], ["Rh", "2c", 0.5, 0.5, 0]], "relaxed_in": "r²SCAN", "starting_structure": "a calculated one from the Alexandria database"}, "values": {"filled_shells": {"Ta 5d": {"electrons_per_atom": 3.9, "centre_eV": -2.45, "lower_mark_eV": -4.7, "upper_mark_eV": -0.7}, "W 5d": {"electrons_per_atom": 5.0, "centre_eV": -2.21, "lower_mark_eV": -4.4, "upper_mark_eV": -0.6}, "Rh 4d": {"electrons_per_atom": 8.1, "centre_eV": -3.49, "lower_mark_eV": -4.8, "upper_mark_eV": -1.6}}, "states_at_the_fermi_level_per_eV_per_atom": 0.45, "mean_states_per_eV_per_atom_in_ranges_from_the_fermi_level": {"−1.5 to 0 eV": 1.06, "−0.3 to 0 eV": 0.53, "0 to 0.3 eV": 0.41, "0 to 1.5 eV": 0.51}, "shares_at_the_fermi_level_percent": {"W 5d": 45, "Ta 5d": 32, "Rh 4d": 6, "the rest": 18}, "states_at_the_fermi_level_per_eV_per_atom_of_its_element": {"Ta 5d": 0.28, "W 5d": 0.48, "Rh 4d": 0.3}}, "ground_state": {"method": "r²SCAN", "program": "our DFT code", "energy_above_hull_meV_per_atom": 6, "magnetic_order": "none"}, "notes_on_the_results": {"notes": ["Within 1.5 eV of the Fermi level the density of states, per eV and atom and averaged over about 0.1 eV, is highest (1.48) at −1.15 eV. Within 1.5 eV of the Fermi level it is lowest (0.38) at +1.20 eV."]}, "run_times": {"this_property": ["Our DFT code, r²SCAN single point with density of states (12 atoms, 8×8×8 k-mesh, 15×15×15 k-mesh for the density of states): 47 s on 16 vCPUs (AMD EPYC)."]}}